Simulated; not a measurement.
{"material": "Hf0.5Zr0.5O2 with Ba on 6.25% of the cation sites and compensating vacancies on 3.12% of the O sites, as a (001) film at -2% biaxial strain", "wanted": "its permittivity, stiffness and piezoelectric constants", "series": ["Hf0.5Zr0.5O2 with n Ba on cation sites and n anion vacancies, in a cell of 32 formula units, as a (001) film at -2% strain: the number n changes", "Hf0.5Zr0.5O2 with 2 X on cation sites and 2 anion vacancies, in a cell of 32 formula units, as a (001) film at -2% strain: the element X changes", "Hf0.5Zr0.5O2 with 2 Ba on cation sites and 2 anion vacancies, in a cell of 32 formula units, as a (001) film: the strain changes", "Fluorite oxides with 2 Ba on cation sites and 2 anion vacancies, in a cell of 32 formula units, as a (001) film at -2% strain: the host changes"], "method": "Plane-wave PAW DFT in our DFT code, at 0 K, in a neutral periodic cell of 32 formula units, Hf15Zr15Ba2O62, with a smooth cutoff centred at 570 eV (510 in HSE06). Structures were searched with the learned potential PET-MAD, and relaxed on the forces of r²SCAN+rVV10. The cations are in one fixed quasi-random arrangement. Vacancies and guest anions are on the lowest sites that a search of each stress-free phase found. The search for the tetragonal phase leans against forms in which Hf and Zr lose their eighth bond, so such a form can lie lower. The film is a bulk cell with no surfaces, whose plane is held at this strain from the same composition's stress-free polar phase (positive is tensile). It can stretch and shear out of that plane. The other phases are clamped to that plane, each in the lowest of the orientations that fit it best. One that wasn't found may last in an orientation that fits less well. Values in r²SCAN, PBEsol and LDA are each relaxed again in that functional, on its own lattice. Gaps are between the last filled and the first empty level on four k-points that include Γ, after a search for lower electronic states, and HSE06's are on the r²SCAN+rVV10 structures. Optical permittivities and Born charges are by perturbation theory, on k-points that our DFT code refines. The ions' harmonic response, the stiffness and the Berry phases are by finite differences on the k-point (¼, ¼, ¼).", "definitions": "Permittivities are relative and at fixed strain, stiffnesses are at fixed field, and piezoelectric constants are the proper ones. All are those of one domain, with no part from moving walls, hopping defects or a change of phase. Axes 1, 2 and 3 are x, y and z, which lie along or near each cell's a, b and c. In the polar phase a is the long axis, and c points along the polarisation as counted from the fluorite structure. The tetragonal phase has a cell like the fluorite's, and its fourfold axis is that of its largest shift, which is usually a. d33f is along the normal of the film, with the plane across it clamped. A mean is a third of the trace. Stiffnesses are the slopes of the stress in the strained state, and C13 is that of σ3. The effective polar frequency is that at which one vibration with all the Born charges' strength would give the ions' part of the permittivity. The shifts are means along axis 3, for a field or a strain along it, and linearity is tested only there. Coordinations are Hoppe's effective ones.", "known_errors": ["Mean errors of r²SCAN+rVV10 against measurements at room temperature, with marks that were set beforehand: monoclinic and polar fluorites' static permittivity, 17% on 4 values (mark 25%); bulk yttria-stabilised zirconia's static permittivity, 21% on 4 values (mark 20%) and 44% on 1 change with doping, which misses; doped tetragonal and cubic films' static permittivity, 41% on 6 values (mark 25%), which misses; yttria-stabilised zirconia's optical permittivity, 9% on 1 value (mark 10%).", "For HfO2 and its alloys alone, the sizes were off by these amounts: static permittivity −31 to +145% (8 values).", "For ZrO2 and its alloys alone, the sizes were off by these amounts: static permittivity −11 to +27% (6 values); optical permittivity +9% (1 value).", "Laboratories differ by up to about half on these permittivities. Stiffnesses, piezoelectric constants, strained films and uncompensated vacancies weren't checked against measurements.", "Against denser k-meshes, in one or two doped cells, the semilocal permittivities, stiffnesses and e33 moved by 0.2% at most, and the shears' e by under 2%, but the one k-point splits tetragonal HfO2's two equal principal values by up to 6%.", "In 16 polar cells VASP, along our DFT code's patterns of shifts, differed on average by 2.9% in the ions' part of ε33, 3.7% in e33 and 0.6% in C33.", "In 3 doped hafnias, the standard deviation between two or three quasi-random arrangements was 0 to 2% in the monoclinic phase's mean static permittivity, 1 to 5% in the polar one's, 18 to 39% in the tetragonal one's and 7 to 43% in e33.", "In 5 doped zirconias, the standard deviation between two or three quasi-random arrangements was 0 to 1% in the monoclinic phase's mean static permittivity, 1 to 10% in the polar one's, 2 to 7% in the tetragonal one's and 3 to 32% in e33."], "doubts": ["Some of these results are doubtful; see the notes after them."], "phases": {"polar orthorhombic (Pca2₁)": {"mean_static_permittivity": {"r²SCAN+rVV10": 22.0, "r²SCAN": 22.5, "PBEsol": 23.2, "LDA": 22.1}, "static_permittivity_normal_to_the_film": {"r²SCAN+rVV10": 25.5, "r²SCAN": 25.9, "PBEsol": 26.3, "LDA": 25.2}, "static_permittivity_11_22_33": {"r²SCAN+rVV10": [19.3, 21.2, 25.5], "r²SCAN": [20.0, 21.8, 25.9], "PBEsol": [20.6, 22.8, 26.3], "LDA": [19.4, 21.7, 25.2]}, "mean_optical_permittivity": {"r²SCAN+rVV10": 4.86, "r²SCAN": 4.83, "PBEsol": 5.29, "LDA": 5.3}, "e33_C_per_m2": {"r²SCAN+rVV10": -1.04, "r²SCAN": -0.81, "PBEsol": -1.01, "LDA": -1.35}, "e31_C_per_m2": {"r²SCAN+rVV10": -0.88, "r²SCAN": -0.98, "PBEsol": -0.84, "LDA": -0.69}, "e32_C_per_m2": {"r²SCAN+rVV10": -2.02, "r²SCAN": -1.95, "PBEsol": -1.96, "LDA": -1.99}, "e15_C_per_m2": {"r²SCAN+rVV10": -0.09, "r²SCAN": -0.13, "PBEsol": -0.08, "LDA": -0.01}, "e24_C_per_m2": {"r²SCAN+rVV10": 0.59, "r²SCAN": 0.61, "PBEsol": 0.63, "LDA": 0.63}, "d33f_pm_per_V": {"r²SCAN+rVV10": -3.04, "r²SCAN": -2.37, "PBEsol": -3.04, "LDA": -3.91}, "C11_C22_C33_GPa": {"r²SCAN+rVV10": [410, 329, 359], "r²SCAN": [398, 331, 362], "PBEsol": [391, 316, 347], "LDA": [417, 328, 358]}, "C23_C13_C12_GPa": {"r²SCAN+rVV10": [125, 128, 172], "r²SCAN": [125, 123, 164], "PBEsol": [121, 126, 166], "LDA": [125, 139, 182]}, "C44_C55_C66_GPa": {"r²SCAN+rVV10": [90, 90, 123], "r²SCAN": [89, 86, 118], "PBEsol": [84, 84, 115], "LDA": [89, 91, 122]}, "gap_eV": {"r²SCAN+rVV10": 4.3, "r²SCAN": 4.33, "PBEsol": 3.77, "LDA": 3.75, "HSE06": 5.39}, "lattice_constants_A": {"r²SCAN+rVV10": [5.191, 4.934, 5.19], "r²SCAN": [5.206, 4.95, 5.205], "PBEsol": [5.18, 4.932, 5.185], "LDA": [5.136, 4.892, 5.142]}, "what_explains_them_in_r²SCAN+rVV10": {"angles_deg": [90.2, 90.1, 90.0], "volume_per_cation_site_A3": 33.24, "density_g_per_cm3": 8.294, "by_element": {"Ba": {"coordination": 6.7, "bond_A": 2.591, "bader_charge_e": 1.52, "mean_born_charge_e": 2.87, "shift_against_O_pm_per_MV_per_cm": 0.67, "shift_against_O_pm_per_percent_of_strain": -1.52}, "Hf": {"coordination": 6.6, "bond_A": 2.112, "bader_charge_e": 2.71, "mean_born_charge_e": 5.21, "shift_against_O_pm_per_MV_per_cm": 0.87, "shift_against_O_pm_per_percent_of_strain": -0.79}, "Zr": {"coordination": 6.5, "bond_A": 2.125, "bader_charge_e": 2.67, "mean_born_charge_e": 5.28, "shift_against_O_pm_per_MV_per_cm": 0.89, "shift_against_O_pm_per_percent_of_strain": -0.94}, "O": {"coordination": 3.2, "bond_A": 2.119, "bader_charge_e": -1.35, "mean_born_charge_e": -2.63}}, "mean_stress_in_the_plane_GPa": -8.6, "anions'_mean_polar_shift_A": 0.315, "vacancies'_and_guest_anions'_sites": [{"what": "anion vacancy", "bonded_sites": ["Ba", "Hf", "Zr"], "nearest_dopant_A": 2.0, "nearest_vacancy_A": 6.9}, {"what": "anion vacancy", "bonded_sites": ["Ba", "Hf", "Zr"], "nearest_dopant_A": 2.0, "nearest_vacancy_A": 6.9}], "effective_polar_frequency_per_cm": 313, "ions'_part_of_the_permittivity_33": {"linear": 20.7, "between fields of ±1 MV/cm": 20.7}, "with_the_ions_clamped": {"e33_C_per_m2": 0.57, "C33_GPa": 418}, "ions'_part_of_e33_C_per_m2": {"linear": -1.61, "between strains of ±0.5%": -1.61}}}, "tetragonal (P4₂/nmc)": {"orientation": "It has its fourfold axis along the film's normal.", "mean_static_permittivity": {"r²SCAN+rVV10": 26.5, "r²SCAN": 27.3, "PBEsol": 27.9, "LDA": 26.6}, "static_permittivity_normal_to_the_film": {"r²SCAN+rVV10": 23.4, "r²SCAN": 23.5, "PBEsol": 24.9, "LDA": 24.2}, "static_permittivity's_principal_values": {"r²SCAN+rVV10": [22.6, 27.1, 29.7], "r²SCAN": [23.0, 28.3, 30.5], "PBEsol": [24.1, 28.7, 31.1], "LDA": [23.1, 26.7, 30.0]}, "mean_optical_permittivity": {"r²SCAN+rVV10": 4.84, "r²SCAN": 4.81, "PBEsol": 5.26, "LDA": 5.27}, "gap_eV": {"r²SCAN+rVV10": 4.34, "r²SCAN": 4.35, "PBEsol": 3.85, "LDA": 3.84, "HSE06": 5.49}, "lattice_constants_A": {"r²SCAN+rVV10": [5.191, 4.934, 5.251], "r²SCAN": [5.206, 4.95, 5.267], "PBEsol": [5.18, 4.932, 5.239], "LDA": [5.136, 4.892, 5.191]}, "share_of_Hf_and_Zr_with_eight_bonds_of_those_that_vacancies_allow": {"r²SCAN+rVV10": 0.36, "r²SCAN": 0.36, "PBEsol": 0.36, "LDA": 0.36}, "what_explains_them_in_r²SCAN+rVV10": {"angles_deg": [89.3, 89.1, 90.0], "volume_per_cation_site_A3": 33.62, "density_g_per_cm3": 8.201, "by_element": {"Ba": {"coordination": 7.5, "bond_A": 2.604, "bader_charge_e": 1.54, "mean_born_charge_e": 2.85, "shift_against_O_pm_per_MV_per_cm": 0.86}, "Hf": {"coordination": 6.6, "bond_A": 2.121, "bader_charge_e": 2.72, "mean_born_charge_e": 5.22, "shift_against_O_pm_per_MV_per_cm": 0.66}, "Zr": {"coordination": 6.7, "bond_A": 2.141, "bader_charge_e": 2.68, "mean_born_charge_e": 5.33, "shift_against_O_pm_per_MV_per_cm": 0.77}, "O": {"coordination": 3.3, "bond_A": 2.136, "bader_charge_e": -1.36, "mean_born_charge_e": -2.64}}, "mean_stress_in_the_plane_GPa": -5.8, "anions'_mean_tetragonal_shift_along_a_b_c_A": [0.01, 0.04, 0.25], "vacancies'_and_guest_anions'_sites": [{"what": "anion vacancy", "bonded_sites": ["Ba", "Hf", "Hf", "Zr"], "nearest_dopant_A": 2.1, "nearest_vacancy_A": 5.8}, {"what": "anion vacancy", "bonded_sites": ["Ba", "Hf", "Zr", "Zr"], "nearest_dopant_A": 2.1, "nearest_vacancy_A": 5.8}], "effective_polar_frequency_per_cm": 276, "ions'_part_of_the_permittivity_33": {"linear": 18.5, "between fields of ±1 MV/cm": 18.6}}}, "monoclinic (P2₁/c)": {"orientation": "It has its long axis (when stress-free) along the film's normal and its twofold axis in the film's plane.", "mean_static_permittivity": {"r²SCAN+rVV10": 18.1, "r²SCAN": 18.5, "PBEsol": 19.0, "LDA": 18.1}, "static_permittivity_normal_to_the_film": {"r²SCAN+rVV10": 16.4, "r²SCAN": 16.6, "PBEsol": 16.8, "LDA": 16.0}, "static_permittivity's_principal_values": {"r²SCAN+rVV10": [15.6, 19.2, 19.6], "r²SCAN": [15.8, 19.8, 20.0], "PBEsol": [16.2, 20.3, 20.6], "LDA": [15.5, 19.1, 19.7]}, "mean_optical_permittivity": {"r²SCAN+rVV10": 4.75, "r²SCAN": 4.71, "PBEsol": 5.14, "LDA": 5.16}, "gap_eV": {"r²SCAN+rVV10": 4.35, "r²SCAN": 4.37, "PBEsol": 3.83, "LDA": 3.81, "HSE06": 5.44}, "lattice_constants_A": {"r²SCAN+rVV10": [5.191, 4.934, 5.36], "r²SCAN": [5.206, 4.95, 5.393], "PBEsol": [5.18, 4.932, 5.372], "LDA": [5.136, 4.892, 5.317]}, "what_explains_them_in_r²SCAN+rVV10": {"angles_deg": [97.2, 90.0, 90.0], "volume_per_cation_site_A3": 34.05, "density_g_per_cm3": 8.097, "by_element": {"Ba": {"coordination": 5.9, "bond_A": 2.566, "bader_charge_e": 1.53, "mean_born_charge_e": 2.9, "shift_against_O_pm_per_MV_per_cm": 0.66}, "Hf": {"coordination": 6.5, "bond_A": 2.107, "bader_charge_e": 2.71, "mean_born_charge_e": 5.17, "shift_against_O_pm_per_MV_per_cm": 0.48}, "Zr": {"coordination": 6.4, "bond_A": 2.119, "bader_charge_e": 2.66, "mean_born_charge_e": 5.22, "shift_against_O_pm_per_MV_per_cm": 0.49}, "O": {"coordination": 3.2, "bond_A": 2.115, "bader_charge_e": -1.35, "mean_born_charge_e": -2.61}}, "mean_stress_in_the_plane_GPa": -8.3, "vacancies'_and_guest_anions'_sites": [{"what": "anion vacancy", "bonded_sites": ["Ba", "Hf", "Zr"], "nearest_dopant_A": 2.0, "nearest_vacancy_A": 7.3}, {"what": "anion vacancy", "bonded_sites": ["Ba", "Hf", "Zr"], "nearest_dopant_A": 2.0, "nearest_vacancy_A": 7.3}], "effective_polar_frequency_per_cm": 350, "ions'_part_of_the_permittivity_33": {"linear": 11.8, "between fields of ±1 MV/cm": 11.8}}}}, "changes": {"from": "Hf0.5Zr0.5O2 with Ba on 6.25% of the cation sites and compensating vacancies on 3.12% of the O sites, as a (001) film at 0% biaxial strain", "the polar phase's static permittivity normal to the film": {"r²SCAN+rVV10": -0.4, "r²SCAN": -0.9, "PBEsol": -0.6, "LDA": -0.1, "methods_agree_on_the_sign": "too close to tell"}, "the polar phase's e33, in C/m²": {"r²SCAN+rVV10": 0.53, "r²SCAN": 0.59, "PBEsol": 0.5, "LDA": 0.42, "methods_agree_on_the_sign": "yes"}, "the polar phase's d33 with its plane clamped, in pm/V": {"r²SCAN+rVV10": 1.76, "r²SCAN": 1.91, "PBEsol": 1.77, "LDA": 1.54, "methods_agree_on_the_sign": "yes"}, "the monoclinic phase's static permittivity normal to the film, with its long axis (when stress-free) along the film's normal and its twofold axis in the film's plane": {"r²SCAN+rVV10": -0.1, "r²SCAN": -0.4, "PBEsol": -0.4, "LDA": -0.1, "methods_agree_on_the_sign": "too close to tell"}}, "r²SCAN+rVV10_structure_of_the_polar_phase": {"cell_A": [[10.382, 0.0, 0.0], [0.0, 9.869, 0.0], [-0.017, -0.03, 10.38]], "fractional_positions": {"Ba": "0.0067 0.0389 0.0052; 0.7429 0.5377 0.7561", "Hf": "0.9796 0.9848 0.5055; 0.0195 0.7551 0.2503; 0.9811 0.4869 0.4990; 0.0114 0.2597 0.7386; 0.7319 0.7585 0.4892; 0.7305 0.2573 0.5031; 0.4972 0.7647 0.7388; 0.5139 0.7563 0.2459; 0.4914 0.4884 0.0031; 0.4839 0.4835 0.5005; 0.5210 0.2535 0.7487; 0.2652 0.9836 0.2521; 0.2341 0.7542 0.0001; 0.2284 0.7554 0.4982; 0.2554 0.2637 0.9865", "Zr": "0.0198 0.7547 0.7534; 0.9883 0.4770 0.9987; 0.0126 0.2628 0.2697; 0.7665 0.9778 0.7434; 0.7653 0.9897 0.2555; 0.7448 0.7661 0.0196; 0.7681 0.4876 0.2537; 0.7311 0.2549 0.0027; 0.4846 0.9843 0.9958; 0.4804 0.9886 0.4972; 0.5158 0.2565 0.2506; 0.2580 0.9871 0.7520; 0.2685 0.4873 0.7449; 0.2667 0.4887 0.2453; 0.2354 0.2548 0.4965", "O": "0.8587 0.8336 0.8678; 0.8740 0.8315 0.6223; 0.8734 0.8480 0.3774; 0.8788 0.8425 0.1367; 0.9633 0.5788 0.8245; 0.8122 0.5806 0.5171; 0.9437 0.5743 0.3010; 0.8127 0.5759 0.0476; 0.8914 0.3106 0.8899; 0.8789 0.3500 0.6220; 0.8678 0.3461 0.3801; 0.8832 0.3432 0.1327; 0.9404 0.0697 0.7542; 0.8034 0.0717 0.5446; 0.9399 0.0807 0.3068; 0.7904 0.0849 0.0795; 0.6163 0.8598 0.8731; 0.6236 0.8889 0.6251; 0.6144 0.8906 0.3747; 0.6266 0.8978 0.1286; 0.5717 0.6529 0.5748; 0.6870 0.6665 0.3014; 0.5703 0.6590 0.0667; 0.6122 0.3757 0.8850; 0.6200 0.3836 0.6196; 0.6203 0.3961 0.3762; 0.6324 0.3936 0.1292; 0.6806 0.1415 0.8231; 0.5648 0.1512 0.5723; 0.6804 0.1606 0.3215; 0.5485 0.1591 0.0677; 0.3666 0.8515 0.8726; 0.3720 0.8526 0.6206; 0.3669 0.8456 0.3727; 0.3838 0.8517 0.1206; 0.4656 0.5860 0.8182; 0.3223 0.5890 0.5685; 0.4357 0.5827 0.3137; 0.3191 0.5817 0.0641; 0.3763 0.3569 0.8681; 0.3807 0.3467 0.6226; 0.3685 0.3516 0.3718; 0.3845 0.3521 0.1215; 0.4270 0.0876 0.8201; 0.3106 0.0847 0.5687; 0.4318 0.0847 0.3186; 0.2920 0.0815 0.0642; 0.1250 0.8817 0.8722; 0.1266 0.8939 0.6233; 0.1182 0.8946 0.3789; 0.1421 0.8746 0.1362; 0.2033 0.6596 0.8137; 0.0675 0.6539 0.5690; 0.1872 0.6558 0.3234; 0.0764 0.6414 0.0765; 0.1321 0.3936 0.8748; 0.1324 0.3914 0.6254; 0.1217 0.3995 0.3760; 0.1299 0.3498 0.1182; 0.1735 0.1547 0.8268; 0.0604 0.1664 0.5443; 0.1845 0.1579 0.3102"}}, "notes_on_the_results": {"doubts": ["The methods disagree widely on the polar phase's e33, in C/m²: from -1.35 to -0.81.", "In every method the tetragonal cell has distorted with the cell's own period, and only 36% of the Hf and Zr that could have eight bonds keep them. That can halve its permittivity."]}, "run_times": ["one phase's search with PET-MAD, and its r²SCAN+rVV10 relaxations in our DFT code, 3 runs (94 atoms): 1,556 to 2,038 s each on 4 vCPUs (AMD EPYC).", "one phase's search with PET-MAD, and its r²SCAN+rVV10 relaxations in our DFT code, 3 runs (94 atoms): 1,509 to 3,041 s each on 8 vCPUs (AMD EPYC).", "one phase's r²SCAN+rVV10 relaxations in our DFT code as a clamped film, with starts and steps from PET-MAD, 3 runs (94 atoms): 127 to 206 s each on 8 vCPUs (AMD EPYC, Intel Xeon).", "r²SCAN+rVV10 relaxations and responses to fields and strains, for 3 phases, in our DFT code (94 atoms): 5,918 s on 16 vCPUs (Intel Xeon).", "the phases relaxed again in r²SCAN, in our DFT code, with steps from PET-MAD (94 atoms): 189 s on 8 vCPUs (AMD EPYC).", "r²SCAN relaxations and responses to fields and strains, for 3 phases, in our DFT code (94 atoms): 1,236 s on 16 vCPUs (AMD EPYC).", "the phases relaxed again in PBEsol, in our DFT code, with steps from PET-MAD (94 atoms): 183 s on 8 vCPUs (AMD EPYC).", "PBEsol relaxations and responses to fields and strains, for 3 phases, in our DFT code (94 atoms): 939 s on 16 vCPUs (AMD EPYC).", "the phases relaxed again in LDA, in our DFT code, with steps from PET-MAD (94 atoms): 208 s on 8 vCPUs (AMD EPYC).", "LDA relaxations and responses to fields and strains, for 3 phases, in our DFT code (94 atoms): 1,024 s on 16 vCPUs (AMD EPYC).", "HSE06 single points in our DFT code, with a search for lower electronic states (94 atoms): 29 s on one H100."]}